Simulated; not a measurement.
{"formula": "RbEu3F10", "space_group": "Fm-3m", "property": "band gap", "method": {"name": "HSE06, without phonons or spin–orbit coupling", "program": "dft", "known_error": "We have no test on trivalent europium, whose empty 4f level may set the gap, and in our tests on three chalcogenides of divalent europium, whose gaps start from 4f levels, HSE06 was 1 to 1.5 eV narrower than the measured gap."}, "notes": ["HSE06 with spin–orbit coupling isn't set up here for magnets.", "Spin–orbit coupling, which is left out, splits a partly filled f shell, and may change this gap markedly.", "The remaining notes are on the crystal's structure and ground state.", "r²SCAN puts Eu's filled 4f levels too high, which narrows the gap of a compound of divalent Eu or closes it, and its volume can be 5% too small. It also binds trivalent Eu too weakly, by about 0.6 eV for each Eu atom beyond its usual error, in our test against measurement.", "r²SCAN can choose the wrong magnetic order, or give one to a crystal that really has none."], "caution": "The crystal's structure or ground state is in some doubt; see the notes after the results.", "structure": {"cell": {"a": 11.85}, "sites": [["Rb", "8c", 0.25, 0.25, 0.25], ["Eu", "24e", 0.2601, 0, 0], ["F", "32f", 0.3886, 0.3886, 0.3886], ["F", "48h", 0, 0.1652, 0.1652]], "relaxed_in": "r²SCAN", "starting_structure": "a measured one from the Crystallography Open Database"}, "values": {"band_gap_eV": 5.12, "gap_type": "direct", "valence_top_at": "Γ", "conduction_bottom_at": "Γ", "least_direct_gap_eV": 5.12, "band_gap_with_spin_orbit_eV": null}, "ground_state": {"method": "r²SCAN", "program": "dft", "energy_above_hull_meV_per_atom": 0, "band_gap_eV": 0.91, "magnetic_order": "ferromagnetic", "kind_of_order_is_decided_in_this_method": false}, "notes_on_the_results": {"notes": ["Both edges belong to the majority spin.", "The remaining notes are on the crystal's structure and ground state.", "Its Eu has a moment of about 6 μB, which marks it as trivalent, or nearly so. The real trivalent ion has no moment in its ground state, since its orbital moment, which is left out here, cancels its spin. r²SCAN also puts its one empty majority-spin 4f level at or just above the Fermi level, which closes any real gap or makes it far too narrow.", "The magnetic order is undecided, since the lowest states are too close to rank with confidence."]}, "run_times": {"this_property": ["HSE06 single point with band energies (28 atoms, 16 k-points, bands at 3 k-points, spin-polarised): 90 s on 16 vCPUs (AMD EPYC)."]}}